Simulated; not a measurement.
{"formula": "La5CoAg2", "space_group": "Pbam", "property": "magnetic ground state among collinear orders", "method": {"name": "r²SCAN", "program": "dft", "known_error": "On metals with no moment on V to Ni or in an f shell in our tests, it told rightly whether a magnet has a net moment or is an antiferromagnet in 4 of 7, gave moments to 7 of 18 that have no magnetic order, and made weak magnets' moments several times too large. Its competing phases and elements may have used any of our builds. Put on one zero, their energies agreed within 0.13 meV per atom in nine of ten, but about one magnetic run in fifty ended in another state."}, "notes": ["The moments are spins alone, and a site's is that within a sphere whose radius is about 0.4 of its atom's shortest bond.", "A label such as La1 counts that element's sites, in the structure's order.", "The polarisation is averaged over about 0.1 eV.", "r²SCAN puts the magnetic metals Cr, Fe and Co too low in energy beside many of their compounds, so one that has been made can seem unstable, most of all where that element is among its competing phases.", "This is the lowest state found from nine collinear starts."], "caution": "Some of these results are doubtful; see the notes after them.", "values": {"magnetic_order": "ferromagnetic", "kind_of_order_is_decided_in_this_method": false, "net_moment_μB_per_formula_unit": 0.27, "magnetisation_T": 0.013, "site_moments_μB": {"La1": 0.05, "Co": 0.04}, "spin_polarisation_at_fermi_level_percent": 2}, "structure": {"cell": {"a": 9.261, "b": 12.919, "c": 4.019}, "sites": [["La", "2a", 0, 0, 0], ["La", "4g", 0.1497, 0.296, 0], ["La", "4h", 0.1638, 0.5649, 0.5], ["Co", "2c", 0, 0.5, 0], ["Ag", "4h", 0.0726, 0.824, 0.5]], "relaxed_in": "r²SCAN", "starting_structure": "a calculated one from the Alexandria database"}, "ground_state": {"method": "r²SCAN", "program": "dft", "energy_above_hull_meV_per_atom": 23}, "notes_on_the_results": {"notes": ["Its moments are too faint for the states to be ranked, so the kind of order isn't decided.", "DFT often gives a metal weak moments that the real one lacks, so this one's may not be real."]}}